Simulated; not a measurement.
{"formula": "Co4Pd2Pt", "space_group": "Cmmm", "property": "band gap", "method": {"name": "HSE06, without phonons or spin–orbit coupling", "program": "dft", "known_error": "In our tests HSE06 closed several narrow gaps, of up to 0.3 eV, and an optical one of 0.75 eV. A zero can also be false where the real crystal has a lower symmetry."}, "notes": ["The remaining notes are on the crystal's structure and ground state.", "r²SCAN puts the magnetic metals Cr, Fe and Co too low in energy beside many of their compounds, so one that has been made can seem unstable, most of all where that element is among its competing phases.", "r²SCAN can give a metal moments that are too large, or that the real one lacks, and can choose the wrong order."], "structure": {"cell": {"a": 2.647, "b": 25.938, "c": 2.644}, "sites": [["Co", "4i", 0, 0.0725, 0], ["Co", "4j", 0, 0.3664, 0.5], ["Pd", "4i", 0, 0.204, 0], ["Pt", "2c", 0.5, 0, 0.5]], "relaxed_in": "r²SCAN", "starting_structure": "a calculated one from the Alexandria database"}, "values": {"band_gap_eV": 0.0}, "ground_state": {"method": "r²SCAN", "program": "dft", "energy_above_hull_meV_per_atom": 102, "band_gap_eV": 0.0, "band_gap_with_spin_orbit_eV": 0.0, "magnetic_order": "ferromagnetic"}, "notes_on_the_results": {"notes": ["Neither spin has a gap at the Fermi level in HSE06."]}, "run_times": {"this_property": ["HSE06 single point with band energies (7 atoms, 180 k-points, bands at 13 k-points, spin-polarised): 73 s on 16 vCPUs (Intel Xeon).", "HSE06 single point (7 atoms, 180 k-points, spin-polarised): 55 s on 16 vCPUs (Intel Xeon).", "Together these used 34 vCPU-minutes."]}}